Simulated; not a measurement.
{"formula": "LiGaVO4", "space_group": "C2/m", "property": "orbital make-up of the electronic states", "method": {"name": "r²SCAN+U (U = 1 eV on V), with Löwdin's projections of the states", "program": "our DFT code", "known_error": "In our tests on eleven compounds of Cr to Ni, VASP's U, which acts on other orbitals than our DFT code's, gave the d states 1 to 9 points more of the valence edge, in one made the lowest empty state another band's, and moved the d states' centre up by up to 0.4 eV and the anion's p down by up to 0.6 in the five where those were compared, while another choice of orbitals often changes a share by 10 to 60% of itself."}, "notes": ["Our DFT code projects the states on free atoms' orbitals, made orthogonal by Löwdin's method, and our own script averages over energy, so counts and shares are approximate.", "A shell's centre is the mean energy of the middle 80% of its filled states, over all its element's atoms, and its marks are the means around their 10% and 90% points. Its count includes its share of the bonds, so a formally empty shell has one too.", "What a shell has below the lowest energy that is counted, as in the 2s bands of N, O and F, is left out, so its count can be short.", "Energies are from the valence-band top, and states are counted down to −12 eV, or −17 for Ga 4s. A shell may have gaps between its marks, so its centre is a mean and needn't be a level. Weight in a distant band can pull a mark far out, and the centre too.", "The U lowers the filled states of the shell that it acts on and raises the empty ones, so these figures depend on its size.", "The shares of the highest filled and the lowest empty state are means over any states that are degenerate with them. Those within 0.3 eV can differ, since a flatter band nearby can outweigh that state.", "The rest of the states lies in shells that aren't named, such as most elements' outer s, or in no orbital, as between the atoms. Most metals' empty p shells aren't projected on, so their neighbours' counts and shares take in part of that weight.", "The remaining notes are on the crystal's structure and ground state.", "r²SCAN+U can choose the wrong magnetic order, or give one to a crystal that really has none.", "A U can give moments to a compound with one d electron that really has none, as it does the metal SrVO₃, and VO₂, whose ions really pair."], "caution": "The crystal's structure or ground state is in some doubt; see the notes after the results.", "values": {"filled_shells": {"Ga 4s": {"electrons_per_atom": 0.5, "centre_eV": -6.66, "lower_mark_eV": -7.4, "upper_mark_eV": -4.3}, "Ga 4p": {"electrons_per_atom": 0.7, "centre_eV": -4.87, "lower_mark_eV": -5.8, "upper_mark_eV": -2.9}, "V 3d": {"electrons_per_atom": 2.9, "centre_eV": -3.51, "lower_mark_eV": -5.9, "upper_mark_eV": -0.2}, "O 2p": {"electrons_per_atom": 5.0, "centre_eV": -3.53, "lower_mark_eV": -5.9, "upper_mark_eV": -1.8}}, "shares_within_0.3_eV_of_the_valence_band_top_percent": {"V 3d": 68, "O 2p": 28, "Ga 4s": 1, "Ga 4p": 1, "the rest": 2}, "shares_within_0.3_eV_of_the_conduction_band_bottom_percent": {"V 3d": 79, "O 2p": 15, "Ga 4s": 4, "Ga 4p": 1, "the rest": 2}, "shares_of_the_highest_filled_state_percent": {"V 3d": 64, "O 2p": 34, "the rest": 2}, "shares_of_the_lowest_empty_state_percent": {"V 3d": 72, "O 2p": 14, "Ga 4s": 10, "the rest": 4}, "other_spins_edge_below_the_valence_band_top_eV": 1.51, "other_spins_edge_above_the_conduction_band_bottom_eV": 0.63, "top_and_bottom_have_opposite_spins": false}, "structure": {"cell": {"a": 10.131, "b": 5.852, "c": 5.85, "beta": 125.16}, "sites": [["Li", "4i", 0.3703, 0, 0.6167], ["Ga", "4e", 0.25, 0.25, 0], ["V", "2a", 0, 0, 0], ["V", "2c", 0, 0, 0.5], ["O", "4i", 0.2273, 0, 0.7455], ["O", "4i", 0.2378, 0, 0.2067], ["O", "8j", 0.0071, 0.2212, 0.7628]], "relaxed_in": "r²SCAN+U (U = 1 eV on V)", "starting_structure": "a calculated one from the Alexandria database"}, "ground_state": {"method": "r²SCAN+U", "program": "our DFT code", "energy_above_hull_meV_per_atom": 74, "magnetic_order": "ferromagnetic", "kind_of_order_is_decided_in_this_method": false}, "notes_on_the_results": {"notes": ["The remaining notes are on the crystal's structure and ground state.", "The magnetic order is undecided, since the lowest states are too close to rank with confidence.", "The gap depends on the order: in r²SCAN+U and on the same k-points, another state, with opposed spins and no net moment, has a gap that is 0.30 eV wider.", "The electrons with a U may settle in several states, and this is the lowest that a search found in this cell."]}, "run_times": {"this_property": ["Our DFT code, r²SCAN+U single point with density of states (14 atoms, 6×6×6 k-mesh, 12×12×12 k-mesh for the density of states, spin-polarised): 83 s on 16 vCPUs (Intel Xeon)."]}}